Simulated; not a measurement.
{"formula": "CaYPdAu", "space_group": "Amm2", "property": "plasma frequency and Fermi velocity", "method": {"name": "r²SCAN", "program": "The DFT code and BoltzTraP2 26.3.1", "known_error": "In our tests on 28 metals, its plasma frequencies missed the measured ones by 13% in the median and were mostly too high, most of all in the magnets Fe and FeSn, at 1.7 and 2.6 times the measured."}, "notes": ["BoltzTraP2 interpolated the bands from 369 irreducible k-points. The sums over the Fermi surface are at 300 K, without spin–orbit coupling. The plasma frequency is Drude's, unscreened. All electrons are taken to have one mean free path λ, which isn't calculated. Correlations that make electrons heavier are left out."], "values": {"plasma_frequency_eV": 4.29, "rms_fermi_velocity_1e5_m_per_s": 5.34, "resistivity_times_mean_free_path_1e-16_ohm_m2": 15.5, "lowest_plasma_frequency_eV": 3.55, "highest_plasma_frequency_eV": 4.88, "resistivity_times_mean_free_path_along_best_axis_1e-16_ohm_m2": 12.7, "resistivity_times_mean_free_path_along_worst_axis_1e-16_ohm_m2": 21.8}, "structure": {"cell": {"a": 4.489, "b": 3.861, "c": 10.855}, "sites": [["Ca", "2a", 0, 0, 0], ["Y", "2b", 0.5, 0, 0.2783], ["Pd", "2a", 0, 0, 0.7268], ["Au", "2b", 0.5, 0, 0.561]], "relaxed_in": "r²SCAN", "starting_structure": "a calculated one from the Alexandria database"}, "ground_state": {"method": "r²SCAN", "program": "dft", "energy_above_hull_meV_per_atom": 36, "magnetic_order": "none"}, "notes_on_the_results": {"notes": ["The plasma frequency is 4.88 eV along a, 4.32 along b and 3.55 along c, with a root mean square of 4.29. On their own k-mesh, these sums have 0.58 states per eV and atom at the Fermi level.", "The resistivity times λ is 12.7 × 10⁻¹⁶ Ω m² along a, 14.5 along b and 21.8 along c, with a harmonic mean of 15.5."]}, "run_times": {"this_property": ["r²SCAN single point with band energies, 3 runs (4 atoms, 480 k-points): from 34 s (bands at 369 k-points) to 73 s (bands at 320 k-points) on 4 vCPUs (Intel Xeon), summing to 2.5 min.", "BoltzTraP2, band interpolation and Boltzmann transport, 2 runs (4 atoms, 3 bands): 7 s (136 irreducible k-points) and 8 s (369 irreducible k-points) on 4 vCPUs (AMD EPYC).", "Together these used 11 vCPU-minutes."]}}